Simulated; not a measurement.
{"formula": "Y3CoIn3Ge2", "space_group": "P-62m", "property": "plasma frequency and Fermi velocity", "method": {"name": "r²SCAN", "program": "The DFT code and BoltzTraP2 26.3.1", "known_error": "In our tests on 28 metals, its plasma frequencies missed the measured ones by 13% in the median and were mostly too high, most of all in the magnets Fe and FeSn, at 1.7 and 2.6 times the measured."}, "notes": ["BoltzTraP2 interpolated the bands from 126 irreducible k-points. The sums over the Fermi surface are at 300 K, without spin–orbit coupling. The plasma frequency is Drude's, unscreened. All electrons are taken to have one mean free path λ, which isn't calculated. Correlations that make electrons heavier are left out.", "These are the figures of the magnetic order that is given, and can change much with that order.", "The remaining notes are on the crystal's structure and ground state.", "r²SCAN puts the magnetic metals Cr, Fe and Co too low in energy beside many of their compounds, so one that has been made can seem unstable, most of all where that element is among its competing phases.", "r²SCAN can give a metal moments that are too large, or that the real one lacks, and can choose the wrong order."], "values": {"plasma_frequency_eV": 2.5, "rms_fermi_velocity_1e5_m_per_s": 4.72, "resistivity_times_mean_free_path_1e-16_ohm_m2": 38.7, "lowest_plasma_frequency_eV": 2.5, "highest_plasma_frequency_eV": 2.52, "resistivity_times_mean_free_path_along_best_axis_1e-16_ohm_m2": 37.4, "resistivity_times_mean_free_path_along_worst_axis_1e-16_ohm_m2": 39.4}, "structure": {"cell": {"a": 7.269, "c": 4.234}, "sites": [["Y", "3f", 0.4002, 0, 0], ["Co", "1a", 0, 0, 0], ["In", "3g", 0.7602, 0, 0.5], ["Ge", "2d", "1/3", "2/3", 0.5]], "relaxed_in": "r²SCAN", "starting_structure": "a calculated one from the Alexandria database"}, "ground_state": {"method": "r²SCAN", "program": "dft", "energy_above_hull_meV_per_atom": 28, "magnetic_order": "antiferromagnetic"}, "notes_on_the_results": {"notes": ["The plasma frequency is 2.50 eV in the ab plane and 2.52 along c, with a root mean square of 2.50. On their own k-mesh, these sums have 0.23 states per eV and atom at the Fermi level.", "The resistivity times λ is 39.4 × 10⁻¹⁶ Ω m² in the ab plane and 37.4 along c, with a harmonic mean of 38.7."]}, "run_times": {"this_property": ["r²SCAN single point with band energies, 5 runs (18 atoms, 294 k-points, spin-polarised): from 33 s (bands at 32 k-points) to 3.2 min (bands at 320 k-points) on 16 vCPUs (AMD EPYC), summing to 8.4 min.", "BoltzTraP2, band interpolation and Boltzmann transport, 3 runs (18 atoms): from 4 s (16 bands, 32 irreducible k-points) to 5 s (18 bands, 60 irreducible k-points) on 4 vCPUs (AMD EPYC), summing to 13 s.", "Together these used 2.3 vCPU-hours."]}}